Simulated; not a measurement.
{"formula": "Tb3Rh3Ga8", "space_group": "Immm", "property": "relaxed structure and formation energy", "method": {"name": "r²SCAN", "program": "our DFT code", "known_error": "On compounds of trivalent lanthanides with 4f in the core in our tests, it missed measured volumes by 1.5% and five formation enthalpies by 0.1 eV per atom on average. Its competing phases and elements may have used one too. Put on one zero, their energies agreed within 0.13 meV per atom in nine of ten, but about one magnetic run in fifty ended in another state."}, "notes": ["A learned potential took the relaxation's first steps, and DFT finished it. No distortion of lower symmetry was looked for, except any that an order of spins or orbitals brings, so the crystal may be unstable against one.", "The hull is built from a list of measured and predicted phases of these elements, in the same method. Most of those were relaxed by a learned potential and then loosely by DFT, which in a few left the potential's cell as it was.", "The states at the Fermi level are averaged over about 0.1 eV.", "A label such as Tb1 counts that element's sites, in the structure's order.", "The formation energy is relative to hcp Tb (taken without spin, though weak 5d moments would lower it by about 20 meV per atom), fcc Rh and α-Ga.", "Our list of phases has no other structure of this formula, so none was compared.", "Tb is calculated as trivalent, with its 4f electrons held in the core, so their moment and levels are left out. Its PAW file is pslibrary's, regenerated with an added f projector that was set by agreement with VASP.", "Holding 4f in the core leaves false steps in formation energy from one lanthanide to the next. The energy above the hull mostly cancels these steps. A frozen 4f shell overstates the lanthanides' contraction. In our r²SCAN tests against measured cells, insulators' volumes were typically 2% too large with Pr or Nd and 1 to 2% too small with Dy to Tm, against 0.5% too large with Y, La or Lu."], "values": {"formation_energy_eV_per_atom": -0.796, "energy_above_hull_meV_per_atom": 40, "band_gap_eV": 0.0, "states_at_fermi_level_per_eV_per_atom": 0.51, "unenhanced_sommerfeld_coefficient_mJ_per_K2_per_mol_of_atoms": 1.21, "density_g_per_cm3": 8.93, "volume_Å3_per_atom": 17.83, "magnetic_order_without_4f_moments": "none", "dimensions_of_bonding": 3, "is_polar": false, "nearest_neighbours_Å": {"Rh–Ga": 2.53, "Tb–Rh": 2.96, "Tb–Ga": 3.03}, "neighbours": {"Tb1": "12 Ga (4 at 3.13 and 8 at 3.21 Å) and 4 Rh at 3.42 Å", "Tb2": "4 Rh (2 at 2.96 and 2 at 3.01 Å) and 8 Ga (4 at 3.03 and 4 at 3.13 Å)", "Rh1": "4 Ga at 2.60 Å, 4 Tb at 2.96 Å and 4 Rh at 3.00 Å [distorted cuboctahedron]", "Rh2": "6 Ga (2 at 2.53 and 4 at 2.57 Å), 2 Rh at 3.00 Å and 4 Tb (2 at 3.01 and 2 at 3.42 Å)", "Ga1": "3 Rh (2 at 2.57 and 1 at 2.60 Å), 4 Ga (2 at 2.62, 1 at 2.69 and 1 at 3.00 Å) and 3 Tb (2 at 3.03 and 1 at 3.13 Å)", "Ga2": "1 Rh at 2.53 Å, 4 Ga (1 at 2.55, 2 at 2.62 and 1 at 2.69 Å) and 4 Tb (2 at 3.13 and 2 at 3.21 Å)"}, "lowest_mixture_of_other_formulas": [{"formula": "Tb2Rh3Ga5", "space_group": "Ibam", "share_of_atoms": 0.536, "formation_energy_eV_per_atom": -0.884, "structure_is_from": "OQMD"}, {"formula": "Tb2Rh3Ga9", "space_group": "Cmcm", "share_of_atoms": 0.25, "formation_energy_eV_per_atom": -0.777, "structure_is_from": "the Materials Project"}, {"formula": "TbGa2", "space_group": "P6/mmm", "share_of_atoms": 0.214, "formation_energy_eV_per_atom": -0.785, "structure_is_from": "the Materials Project"}], "energy_above_that_mixture_meV_per_atom": 40}, "structure": {"cell": {"a": 4.172, "b": 9.742, "c": 12.286}, "sites": [["Tb", "2a", 0, 0, 0], ["Tb", "4i", 0, 0, 0.3294], ["Rh", "2d", 0.5, 0, 0.5], ["Rh", "4h", 0, 0.2217, 0.5], ["Ga", "8l", 0, 0.2824, 0.1221], ["Ga", "8l", 0, 0.3691, 0.3301]], "relaxed_in": "r²SCAN", "before_relaxation": {"source": "a calculated one from the Materials Project", "space_group": "Immm", "cell": {"a": 4.237, "b": 9.895, "c": 12.347}, "sites": [["Tb", "2a", 0, 0, 0], ["Tb", "4i", 0, 0, 0.3273], ["Rh", "2d", 0.5, 0, 0.5], ["Rh", "4h", 0, 0.2177, 0.5], ["Ga", "8l", 0, 0.2836, 0.1233], ["Ga", "8l", 0, 0.37, 0.3332]]}}, "notes_on_the_results": {"notes": ["The relaxed crystal is itself among the listed phases, one from the Materials Project, and the Materials Project or the COD lists a sample in its space group.", "No lower state came from starting with parallel or opposed spins."]}, "run_times": {"relaxation_and_ground_state": ["The learned potential PET-OMat, first guess at the structure, which DFT may not use (14 atoms): 11 s on 4 vCPUs (AMD EPYC).", "Our DFT code, r²SCAN single point, 8 runs (14 atoms): from 16 s (144 k-points, light settings) to 33 s (135 k-points, spin-polarised, light settings) on 4 vCPUs (AMD EPYC), summing to 3.2 min.", "Our DFT code, r²SCAN single point, 5 runs: from 16 s (14 atoms, 375 k-points) to 45 s (28 atoms, 72 k-points, spin-polarised, light settings) on 16 vCPUs (AMD EPYC), summing to 2.3 min.", "Our DFT code, r²SCAN relaxation (14 atoms, 135 k-points, 6 steps): 15 s on 16 vCPUs (AMD EPYC).", "Our DFT code, r²SCAN single point with band energies (14 atoms, 192 k-points, bands at 166 k-points): 19 s on 16 vCPUs (AMD EPYC).", "Together these used 59 vCPU-minutes."]}}